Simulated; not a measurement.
{"formula": "In3Sn", "space_group": "Immm", "property": "electric field gradients and quadrupole couplings", "method": {"name": "r²SCAN", "program": "dft", "known_error": "In our tests on 74 crystals, 83 quadrupole couplings of various elements lay typically 10% from the measured ones, and within 25% four times in five, though small ones can be far off."}, "notes": ["The gradients are for atoms at rest. Vzz is the tensor's principal value of largest size. A coupling is the size of eQVzz/h, for the isotope's tabulated quadrupole moment Q (Stone, IAEA, INDC(NDS)-0833, 2021). A site's number counts its element's sites in the structure's order.", "Spin–orbit coupling is left out, which can move the gradients at and beside In and Sn. In our tests it moved some heavy elements' by next to nothing, and Bi's in Bi₂Se₃ by over half.", "The remaining notes are on the crystal's structure and ground state.", "r²SCAN puts grey tin, the reference for Sn, about 0.1 eV per atom too far below white tin, the metal (against the real difference in Mehl et al., arXiv:2010.07168). So a metal's formation energy can be about 0.1 eV too high for each Sn atom, as our fit to measured intermetallics also finds, with a wide scatter. That changes its energy above the hull only where elemental Sn is a competing phase."], "caution": "Some of these results are doubtful; see the notes after them.", "structure": {"cell": {"a": 3.311, "b": 5.681, "c": 11.388}, "sites": [["In", "2a", 0, 0, 0], ["In", "4j", 0.5, 0, 0.2547], ["Sn", "2c", 0.5, 0.5, 0]], "relaxed_in": "r²SCAN", "starting_structure": "a calculated one from the Alexandria database"}, "values": {"sites": {"In1": {"Vzz_1e21_V_per_m2": 3.61, "asymmetry": 0.05, "Vzz_axis": "along c", "isotope": "115In", "quadrupole_coupling_size_MHz": 67.5, "highest_NQR_line_MHz": 11.2}, "In2": {"Vzz_1e21_V_per_m2": -1.28, "asymmetry": 0.37, "Vzz_axis": "along a (towards a neighbouring In)", "isotope": "115In", "quadrupole_coupling_size_MHz": 23.9, "highest_NQR_line_MHz": 3.95}, "Sn": {"Vzz_1e21_V_per_m2": -3.38, "asymmetry": 0.34}}}, "ground_state": {"method": "r²SCAN", "program": "dft", "energy_above_hull_meV_per_atom": 69, "magnetic_order": "none"}, "notes_on_the_results": {"notes": ["At In2, a coarser mesh of k-points changes the gradient by 10%.", "By Löwdin's projections, In1's p orbital along the axis of Vzz holds 0.52 electrons, and the two across it 0.56 each on average; In2's p orbital along the axis of Vzz holds 0.59 electrons, and the two across it 0.55 each on average. These counts move charge from anions to cations, so they compare only between sites with like neighbours, and to about 0.03 electron. In our tests an imbalance of under 0.2 electron followed the gradient poorly.", "At Sn, a coarser mesh of k-points may change the gradient by up to a quarter, or by 0.04 × 10²¹ V/m² where it is small.", "The remaining notes are on the crystal's structure and ground state.", "The crystal's relaxation moved far from the starting structure.", "The crystal's relaxation began in space group Imm2 with 4 atoms in the primitive cell, and ended within 0.03 Å of the higher symmetry of space group Immm.", "Another structure of this formula, one from the Materials Project in space group C2/m, lies 7 meV per atom below the crystal."]}, "run_times": {"this_property": ["r²SCAN single point with electric field gradients, 2 runs (4 atoms): 34 s (3,645 k-points) and 50 s (10,000 k-points) on 16 vCPUs (Intel Xeon).", "r²SCAN single point (4 atoms, 1,920 k-points): 66 s on 4 vCPUs (Intel Xeon).", "Together these used 27 vCPU-minutes."]}}